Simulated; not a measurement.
{"formula": "Sr2Bi2O2Se3", "space_group": "C2/m", "property": "doping limits", "method": {"name": "r²SCAN supercells of the charged native defects, at one k-point, corrected for their size, and set against HSE06's band edges", "program": "VASP 6.6.1, with our DFT code for the band edges and the permittivity, and pydefect 0.10.1 for the correction", "known_error": "Where two crystals' limits differed by 0.75 eV or more, the one with the lower value had reached the higher measured carrier density in 26 of 26 p-type pairs, mostly against three oxides, and 36 of 47 n-type ones, and in wide gaps the limits can be too hopeful by 0.7 eV or more."}, "notes": ["The limits are from vacancies of Sr, Bi, O and Se; interstitial Sr, Bi, O and Se; the antisites O on Sr, O on Bi, Se on Sr, Se on Bi, Sr on O, Sr on Se, Bi on O, Bi on Sr, Sr on Bi and Bi on Se. Net charges are in brackets, with any spin. With its electrons paired, each is taken at its usual charges, or, if it has none, at growing charges of both signs, up to one that is too great for it, and beyond 4 only as far as its ions' full charges lead. Unpaired electrons are tried where one of those states has a level for them. A listed state needn't be the defect's stable one anywhere in the gap, and at a high charge may include carriers that the host traps beside it. The supercell has 54 atoms, and its images lie 10.2 Å apart. There, at one mean-value k-point, away from Γ, VASP relaxed 113 defect structures with PBEsol, and then, with r²SCAN, each defect's best at each charge that it held. A relaxation stops, often at its first step in the second functional, once it is predicted to gain under 4 meV more in the first or 8 meV in the second, and that gain is counted. One that runs out of steps may have up to 50 meV left. The size correction (after Kumagai and Oba) uses a static permittivity of 12 to 83 by axis.", "A limit is the Fermi level at which the first of these native defects costs nothing, and says nothing of whether a dopant dissolves or is shallow.", "The remaining notes are on the crystal's structure and ground state.", "Without spin–orbit coupling, the gap in r²SCAN of a compound of Pb, Bi or Po can be far wider than the real one, as it is in PbTe and Bi₂Te₃.", "With spin–orbit coupling a gap in r²SCAN is usually too narrow, so it needn't be nearer the real one than the gap without."], "structure": {"cell": {"a": 13.566, "b": 4.101, "c": 9.581, "beta": 123.17}, "sites": [["Sr", "4i", 0.1069, 0, 0.3977], ["Bi", "4i", 0.3086, 0, 0.8624], ["O", "4i", 0.3126, 0, 0.6479], ["Se", "2a", 0, 0, 0], ["Se", "4i", 0.3714, 0, 0.2858]], "relaxed_in": "r²SCAN", "starting_structure": "a measured one from the Crystallography Open Database"}, "values": {"host_band_gap_eV": 1.69, "p_type_limit_above_valence_band_eV": -0.08, "n_type_limit_below_conduction_band_eV": 0.17, "growth_for_these_limits": "the best for each doping"}, "ground_state": {"method": "r²SCAN", "program": "our DFT code", "energy_above_hull_meV_per_atom": 0, "magnetic_order": "none"}, "notes_on_the_results": {"notes": ["Aligned by the mean electrostatic potential, HSE06's valence-band top lies 0.18 eV below r²SCAN's, and its conduction-band bottom 0.03 eV above r²SCAN's, whose gap is 1.48 eV with the supercell's settings. These values leave out spin–orbit coupling, which narrows the ground state's gap by 0.45 eV. The chemical potentials are bounded by the crystal's competing phases, calculated in our DFT code with r²SCAN at 0 K, and by O₂ at 1000 K and 1 bar, with free energies from CODATA and the NIST-JANAF tables. Any lower form of its own formula is ignored.", "p-type limit: −0.08 eV, counted from the valence-band top into the gap, and so inside the band. Only with the Fermi level there would Bi on Sr (+) cost nothing. By HSE06's edges that is too near the edge to tell whether p-type doping is hindered. This is in the growth that favours p-type doping most, with chemical potentials, counted from the elements at 0 K, of −4.23 eV for Sr, −0.76 eV for Bi, −1.84 eV for O and −0.52 eV for Se, in equilibrium with solid SrSe from the Materials Project, solid Sr₂Bi₂O₅ from the Materials Project and solid SrSeO₃ from the Materials Project.", "In that growth, with the Fermi level at the valence-band top, the formation energies, in the order in which the donors would pin it, are 0.08 eV for Bi on Sr (+), 0.18 eV for the Se vacancy (2+), 0.61 eV for the O vacancy (2+), 1.90 eV for Se on Sr (4+), 2.26 eV for Sr on Se (4+), 3.73 eV for Bi on O (5+), 2.32 eV for interstitial Bi (3+), 1.59 eV for Se on Sr (2+), 3.68 eV for Bi on O (4+, spin 1/2), 2.89 eV for Sr on Se (3+, spin 1/2), 2.97 eV for Bi on O (3+), 4.04 eV for Sr on O (4+), 1.02 eV for the Se vacancy (+, spin 1/2), 1.33 eV for Se on Bi (+), 2.71 eV for interstitial Sr (2+), 1.42 eV for the O vacancy (+, spin 1/2), 3.04 eV for interstitial Bi (2+, spin 1/2), 4.95 eV for Sr on O (3+, spin 1/2), 3.56 eV for Sr on Se (2+), 3.81 eV for Bi on O (2+, spin 1/2), 5.34 eV for Sr on O (2+), 3.11 eV for Se on Sr (+, spin 1/2), 6.81 eV for O on Sr (2+), 4.42 eV for Bi on O (+), 4.86 eV for Sr on Se (+, spin 1/2) and 6.02 eV for O on Sr (+, spin 1/2). Where a defect costs more at a greater charge, by these energies it never takes that charge with the Fermi level in the gap. Bi on Sr (+) has 3 O at 2.21 Å and 1 Se at 3.22 Å, where Sr had 3 O at 2.48 Å and 3 Se at 3.25 to 3.44 Å (of which 2 Se are now 3.67 Å away).", "n-type limit: 0.17 eV, counted from the conduction-band bottom into the gap. With the Fermi level there, the Bi vacancy (3−) and Sr on Bi (−) cost nothing. By HSE06's edges that is too near the edge to tell whether n-type doping is hindered. This is in the growth that favours n-type doping most, with chemical potentials, counted from the elements at 0 K, of −4.04 eV for Sr, 0.00 eV for Bi, −2.51 eV for O and −0.71 eV for Se, in equilibrium with elemental Bi and solid SrSe from the Materials Project.", "In that growth, with the Fermi level at the conduction-band bottom, the formation energies, in the order in which the acceptors would pin it, are −0.52 eV for the Bi vacancy (3−), −0.17 eV for Sr on Bi (−), −0.07 eV for the Sr vacancy (2−), 0.44 eV for Se on Sr (4−), 0.31 eV for interstitial O (2−), 0.68 eV for O on Sr (4−), 1.02 eV for O on Bi (5−), 0.66 eV for the Se vacancy (2−), 1.21 eV for Se on Sr (3−, spin 1/2), 1.77 eV for O on Bi (4−, spin 1/2), 1.53 eV for O on Sr (3−, spin 1/2), 1.10 eV for interstitial Se (2−), 0.66 eV for Bi on Se (−), 1.33 eV for the Bi vacancy (2−, spin 1/2), 2.06 eV for O on Bi (3−), 3.09 eV for Sr on Se (4−), 2.73 eV for Bi on O (3−), 2.39 eV for Se on Sr (2−), 2.43 eV for O on Sr (2−), 1.25 eV for the Se vacancy (−, spin 1/2), 3.87 eV for Sr on Se (3−, spin 1/2), 3.10 eV for Bi on O (2−, spin 1/2), 3.21 eV for O on Bi (2−, spin 1/2), 1.99 eV for interstitial Se (−, spin 1/2), 4.89 eV for Sr on Se (2−), 3.14 eV for Se on Sr (−, spin 1/2), 3.59 eV for Bi on O (−, spin 1) and 4.62 eV for O on Bi (−). Around the Bi vacancy (3−), its nearest O (at first 2.08 Å away) moves about 0.3 Å outwards.", "Interstitial Bi (5+), interstitial Bi (4+), O on Sr (4+), O on Bi (+), Se on Sr (3+), Bi on Sr (3+) and Bi on Sr (2+) are left out, since each doesn't hold that charge here, and takes electrons from the valence band or from distant atoms. Sr on O (2−) and Sr on Se (−) are left out, since each doesn't hold that charge here, and gives electrons to the conduction band or to distant atoms. Whether a defect holds a charge was tested only in PBEsol or r²SCAN, so a state that is left out might be held with the Fermi level between r²SCAN's band edge and HSE06's. The p-type limit lies beyond r²SCAN's own band edge, so such a state could pin the Fermi level sooner. A hole or an electron in a wide orbital that is made of a band's own states is taken to move with that band's edge from r²SCAN to HSE06. The formation energies above include that change, which is 0.36 eV for O on Sr (2+), 0.03 eV for Se on Sr (+, spin 1/2), 0.18 eV for the Bi vacancy (2−, spin 1/2) and 0.05 eV for Sr on Se (2−).", "The remaining notes are on the crystal's structure and ground state.", "The crystal's relaxation began in space group P2_1/c with 18 atoms in the primitive cell, and ended within 0.03 Å of the higher symmetry of space group C2/m."]}, "run_times": {"this_property": ["Our DFT code, r²SCAN single point (9 atoms, 48 k-points): 8 s on 4 vCPUs (AMD EPYC).", "Our DFT code, HSE06 single point with band energies (9 atoms, 81 k-points, bands at 5 k-points): 2.6 min on 16 vCPUs (AMD EPYC).", "Our DFT code, r²SCAN single point with band energies (9 atoms, 108 k-points, bands at 4 k-points): 24 s on 4 vCPUs (AMD EPYC).", "Our DFT code, r²SCAN DFPT Γ-point phonons, permittivity and Born charges with their ground state (9 atoms, 81 k-points, 375-point k-mesh for the density and further k-points of its own for the field's response): 1.9 min on 16 vCPUs (AMD EPYC).", "pydefect, finite-size charge corrections, 168 runs: 2 to 4 s each on 4 vCPUs (AMD EPYC), summing to 7.4 min.", "Its runs, timed or not, include those on the perfect crystal, and any on an element, but not those behind its hull of competing phases."]}}